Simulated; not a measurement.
{"material": "A free film of polar orthorhombic (Pca2₁) ZrO2 with (011) faces, 8 layers of cations thick, in a 1×2 cell, at its crystal's own lattice, with 1 × (O²⁻ added on the polarisation's positive face and O²⁻ taken off on its negative one) in the cell", "series": ["A free film of a compound in the phase polar orthorhombic (Pca2₁) with (011) faces, 8 layers of cations thick, in a 1×2 cell, at its crystal's own lattice, with 1 × (O²⁻ added on the polarisation's positive face and O²⁻ taken off on its negative one) in the cell. What changes is the compound.", "A free film of polar orthorhombic (Pca2₁) ZrO2 with (011) faces, in a 1×2 cell, at its crystal's own lattice, with 1 × (O²⁻ added on the polarisation's positive face and O²⁻ taken off on its negative one) in the cell. What changes is the thickness.", "A free film of polar orthorhombic (Pca2₁) ZrO2 with (011) faces, 8 layers of cations thick, in a 1×2 cell, at its crystal's own lattice. What changes is what cancels the polarisation's bound charge."], "method": "Plane-wave PAW DFT in VASP 6.6.1, with static nuclei and a 600 eV cutoff, on a neutral periodic film of Zr32O64 with 14 Å of vacuum and a dipole correction. It was cut from the crystal's r²SCAN+rVV10 structure (indexed on a cell of 5.273, 5.062 and 5.085 Å at 90.0°, 90.0° and 90.0°), with a face of 5.273 × 14.350 Å at 90.0°. Energies are on a 2×1 k-mesh that is shifted off Γ. Levels are on a 2×1 one with Γ, which can miss a band's edge, and so are HSE06's energies, as differences from r²SCAN+rVV10's. One-shot HSE06 is HSE06's energy and levels on r²SCAN+rVV10's orbitals, without self-consistency. There is no vibrational energy, substrate or electrode. The learned potential PET-MAD, with an electrostatic term of ours, relaxed 738 arrangements of a face on 1 cut of the crystal, with the inside held, and then 42 whole films. It also relaxed 5 starts made from the forms that like films take at another thickness or strain, in a smaller cell or in a like compound. With steps from PET-MAD, r²SCAN+rVV10 relaxed 2 structures, and this is the lowest that keeps the phase. The others ended +0.03 eV from it. No larger cell was searched, and no other phase unless this film or a like one fell into it. Its cations were cut only as they can be in the face's smallest cell. Every atom was free, with no symmetry. The other functionals' values are single points on that structure and on its crystal's. By our own marks, a film keeps its phase if at most a twentieth of its middle layers' bonds break, as few are new, and as vectors they lie within 0.35 Å of the crystal's on average. A bond that moves by over 1.2 Å counts as broken.", "known_errors": ["We have no measured energy for this sort of ending.", "The crystals' ionisation energies in HSE06, one-shot or self-consistent, against 9 from photoemission on oxides and GaN: 7% off on average (our mark is 10%), and 3 are too large in size; the changes between them are 71% off (mark 50%), and 24 of 27 go the right way. This missed our marks.", "A search with twice the effort, from another seed, found a lower form, by over 0.02 J/m², in 3 of 34 films with an ending or moved ions that keep their phase. The largest gain was 0.09 J/m², or 8% of their mean surface energy.", "The records give the forms so found, but a film with no such start may have missed as much.", "In PBEsol, Quantum ESPRESSO's energies for each area differ from VASP's by 1.1% on average, in 82 of our bare films.", "On average over the 319 of our bare ZrO2 films that had both, one-shot HSE06 differs from self-consistent HSE06 by 0.2% in the energy for each area, +0.05 eV (+0.6%) in the ionisation energy and +0.12 eV (+2.4%) in the gap."], "doubts": ["Some of these results are doubtful; see the notes after them."], "thickness_at_the_crystal's_density_nm": 1.43, "r²SCAN+rVV10_phase": "Of the 162 bonds that its middle has as cut, it has broken 0, and it has made 1 new. As vectors they lie 0.18 Å from the crystal's. The coordination there is 6.7. So it keeps its phase.", "energies": {"about": "The film's energy over that of its crystal, for the area of its two faces, so it's their mean.", "surface_energy_J_per_m2": {"r²SCAN+rVV10": 1.783, "r²SCAN": 1.551, "PBEsol": 1.455, "LDA": 1.686, "one-shot HSE06": 1.46, "spread_as_percent_of_the_main_value": 18}, "the_compound's_usual_phase": "monoclinic (P2₁/c)", "the_film's_energy_over_that_phase's_crystal_meV_per_cation": {"r²SCAN+rVV10": 561.0, "r²SCAN": 507.9, "PBEsol": 481.7, "LDA": 537.9, "one-shot HSE06": 493.4}, "its_own_crystal's_part_of_that_meV_per_cation": {"r²SCAN+rVV10": 34.8, "r²SCAN": 50.0, "PBEsol": 52.3, "LDA": 40.1, "one-shot HSE06": 62.4}, "energy_of_the_change_from_the_bare_film_eV": {"for": "each pair of charges", "r²SCAN+rVV10": -1.459, "r²SCAN": -1.31, "PBEsol": -1.12, "LDA": -1.091, "one-shot HSE06": -1.01, "methods_agree_on_the_sign": "yes"}}, "r²SCAN+rVV10_stress": {"about": "The film's stress beyond its crystal's, as the mean of its two faces. It's positive where a face would shrink, and x is along the cell's first axis.", "surface_stress_N_per_m": {"xx": -0.52, "yy": 5.1, "xy": -0.26}}, "r²SCAN+rVV10_polarisation": {"the_crystal's_bound_charge_by_formal_charges": "1.82 e on each face of the cell (39 μC/cm²), positive on the bottom", "opposite_charge_of_the_moved_ions_e": 2, "cations'_mean_shift_against_the_anions_along_x_y_and_the_normal_A": {"in_the_crystal": [0.0, 0.205, -0.204], "in_the_film's_middle": [0.003, 0.232, -0.225]}, "about_that_shift": "The film's is the crystal's, plus the mean change in each middle cation's offset from the centre of the 8 anions that are its nearest in the unstrained crystal.", "that_shift_in_the_middle_along_the_crystal's_as_percent_of_it": 112}, "levels_eV": {"the_top's_vacuum_over_the_bottom's": {"r²SCAN+rVV10": 0.23, "r²SCAN": 0.23, "PBEsol": 0.21, "LDA": 0.22}, "about_the_edges": "Against the vacuum beside each face. The film's own edges are its last filled and first empty levels, wherever in the film they lie. The crystal's edges are those of the bulk, placed by the mean potential at the middle layers' cations, so they leave out surface states and confinement.", "the_film's_own_edges": {"r²SCAN+rVV10": {"top": {"ionisation_energy": 5.89, "electron_affinity": 2.61}, "bottom": {"ionisation_energy": 5.67, "electron_affinity": 2.39}, "gap": 3.28}, "one-shot HSE06": {"top": {"ionisation_energy": 6.64, "electron_affinity": 2.19}, "bottom": {"ionisation_energy": 6.41, "electron_affinity": 1.97}, "gap": 4.45}}, "the_crystal's_edges": {"r²SCAN+rVV10": {"top": {"ionisation_energy": 6.51, "electron_affinity": 2.12}, "bottom": {"ionisation_energy": 6.28, "electron_affinity": 1.9}, "gap": 4.38}, "one-shot HSE06": {"top": {"ionisation_energy": 7.26, "electron_affinity": 1.65}, "bottom": {"ionisation_energy": 7.03, "electron_affinity": 1.42}, "gap": 5.61}}, "change_in_the_crystal's_ionisation_energy_from_the_bare_film_as_the_faces'_mean": {"r²SCAN+rVV10": 0.21, "one-shot HSE06": 0.2, "methods_agree_on_the_sign": "yes"}}, "r²SCAN+rVV10_structure": {"about": "Coordinations are Hoppe's effective ones, with their weighted bond lengths. An anion's charge is Bader's, with its hydrogens'. A face's anions are those down to 1.2 Å under its outer layer of cations.", "space_group_within_0.05_A": "P1", "its_cut_leaves_two_like_faces": false, "the_crystal": {"coordination": 6.8, "bond_A": 2.148, "bader_charge_e": 2.68, "anions": ["8 O on 3 cations at 2.12 Å, -1.33 e", "8 O on 4 cations at 2.19 Å, -1.35 e"]}, "layers_of_cations_from_the_top": {"coordination": [5.0, 6.4, 6.5, 6.7, 6.8, 6.9, 6.7, 5.1], "bond_A": [2.072, 2.141, 2.144, 2.148, 2.154, 2.162, 2.16, 2.082], "bader_charge_e": [2.6, 2.67, 2.67, 2.68, 2.68, 2.68, 2.66, 2.59]}, "spacings_between_them_A": [1.616, 1.888, 1.758, 1.82, 1.738, 1.885, 1.494], "their_changes_from_the_crystal's_percent": [-9.9, 5.3, -2.0, 1.5, -3.1, 5.1, -16.7], "each_face's_anions_and_any_foreign_ones_inside": {"top": ["3 O on 2 cations at 2.03 Å, -1.27 e", "6 O on 3 cations at 2.13 Å, -1.32 e"], "bottom": ["2 O on 2 cations at 2.02 Å, -1.29 e", "6 O on 3 cations at 2.15 Å, -1.31 e"]}, "cell_A": [[5.273, 0.0, 0.0], [0.0, 14.35, 0.0], [0.0, 0.0, 28.0]], "fractional_positions": {"O": "0.5118 0.9843 0.7498; 0.3938 0.4901 0.7476; 0.2461 0.7496 0.7351; 0.2846 0.2449 0.7306; 0.8551 0.4364 0.7270; 0.7215 0.7361 0.7241; 0.7525 0.2238 0.7230; 0.1373 0.0981 0.6866; 0.1236 0.6100 0.6828; 0.2020 0.8818 0.6719; 0.2363 0.3750 0.6672; 0.6344 0.5802 0.6667; 0.6414 0.0724 0.6625; 0.7214 0.8734 0.6624; 0.7299 0.3507 0.6545; 0.3600 0.7388 0.6253; 0.3625 0.2303 0.6208; 0.8515 0.7122 0.6052; 0.8791 0.1902 0.6041; 0.2675 0.5045 0.6041; 0.2701 0.0025 0.6010; 0.7612 0.4856 0.5950; 0.7659 0.9809 0.5875; 0.1279 0.3605 0.5574; 0.1318 0.8597 0.5573; 0.6338 0.3204 0.5409; 0.2256 0.6333 0.5405; 0.6218 0.8226 0.5374; 0.2444 0.1282 0.5369; 0.7282 0.6141 0.5316; 0.7410 0.1092 0.5257; 0.3723 0.4869 0.4983; 0.3814 0.9813 0.4939; 0.2620 0.2576 0.4767; 0.8639 0.4582 0.4765; 0.2686 0.7549 0.4728; 0.8850 0.9361 0.4728; 0.7709 0.2380 0.4656; 0.7632 0.7334 0.4644; 0.1118 0.1030 0.4391; 0.1340 0.6099 0.4286; 0.2488 0.3895 0.4172; 0.6146 0.0528 0.4131; 0.6135 0.5696 0.4097; 0.2395 0.8785 0.4057; 0.7420 0.3632 0.4044; 0.7359 0.8555 0.3959; 0.4176 0.2181 0.3881; 0.9114 0.1588 0.3556; 0.8467 0.6865 0.3535; 0.3046 0.7376 0.3488; 0.2650 0.0129 0.3456; 0.2463 0.4992 0.3411; 0.1053 0.3187 0.3396; 0.7415 0.4806 0.3336; 0.7546 0.9874 0.3320; 0.6076 0.2770 0.3054; 0.6800 0.8095 0.2890; 0.1683 0.8777 0.2849; 0.2547 0.1420 0.2815; 0.2444 0.6221 0.2749; 0.7611 0.6142 0.2714; 0.7772 0.1187 0.2674; 0.0157 0.3794 0.2502", "Zr": "0.4399 0.6175 0.7237; 0.4813 0.1184 0.7216; 0.4887 0.8555 0.7210; 0.5265 0.3629 0.7205; 0.9984 0.7474 0.6712; 0.0262 0.2439 0.6707; 0.9582 0.4831 0.6641; 0.9706 0.9927 0.6499; 0.4612 0.3728 0.6000; 0.4674 0.8689 0.5977; 0.5225 0.6180 0.5967; 0.5354 0.1183 0.5919; 0.0275 0.5015 0.5393; 0.9615 0.7427 0.5326; 0.9767 0.2389 0.5325; 0.0389 0.9998 0.5309; 0.4701 0.6206 0.4722; 0.5332 0.3674 0.4711; 0.4732 0.1274 0.4683; 0.5313 0.8677 0.4636; 0.0290 0.7519 0.4109; 0.0421 0.2484 0.4091; 0.9580 0.4933 0.4044; 0.9641 0.9960 0.4026; 0.4659 0.3681 0.3529; 0.4717 0.8767 0.3378; 0.5426 0.1270 0.3367; 0.5193 0.6133 0.3303; 0.0036 0.7377 0.2923; 0.0381 0.0231 0.2865; 0.9699 0.2499 0.2838; 0.0068 0.5036 0.2816"}}, "notes_on_the_results": {"doubts": ["The bare film that its change counts from is only metastable, 0.37 J/m² over one that has left the phase, in r²SCAN+rVV10."]}, "run_times": ["a crystal's r²SCAN+rVV10 relaxation in VASP, with steps from PET-MAD, 10 runs (12 to 24 atoms): 274 to 1,537 s each on 16 vCPUs (AMD EPYC, Intel Xeon).", "a search of the faces with the learned potential PET-MAD, 5 runs (48 to 96 atoms): 338 to 879 s each on 16 vCPUs (AMD EPYC).", "a film's r²SCAN+rVV10 relaxation in VASP, with steps from PET-MAD, 2 runs (96 atoms): 731 to 799 s each on 32 vCPUs (AMD EPYC).", "relaxations with the learned potential PET-MAD, 3 runs (48 to 96 atoms): 50 to 81 s each on 8 vCPUs (Intel Xeon).", "a film's single points in VASP, in r²SCAN+rVV10, r²SCAN, PBEsol and the LDA, with Bader's charges by critic2 (96 atoms): 2,453 s on 32 vCPUs (AMD EPYC).", "a film's one-shot HSE06 single point in VASP, after one in r²SCAN+rVV10 (96 atoms): 2,309 s on 32 vCPUs (Intel Xeon).", "a crystal's single points in VASP, in r²SCAN+rVV10, r²SCAN, PBEsol and the LDA, with Bader's charges by critic2, 3 runs (12 to 24 atoms): 179 to 378 s each on 16 vCPUs (AMD EPYC).", "a crystal's one-shot HSE06 single point in VASP, after one in r²SCAN+rVV10 (24 atoms): 203 s on 16 vCPUs (AMD EPYC).", "a crystal's one-shot HSE06 single point in VASP, after one in r²SCAN+rVV10, 3 runs (12 atoms): 171 to 197 s each on 8 vCPUs (AMD EPYC).", "a film's r²SCAN+rVV10 relaxation in VASP, with steps from PET-MAD, 6 runs (48 atoms): 607 to 2,291 s each on 16 vCPUs (AMD EPYC, Intel Xeon).", "a film's single points in VASP, in r²SCAN+rVV10, r²SCAN, PBEsol and the LDA, with Bader's charges by critic2 (48 atoms): 622 s on 16 vCPUs (Intel Xeon).", "a film's one-shot HSE06 single point in VASP, after one in r²SCAN+rVV10 (48 atoms): 748 s on 16 vCPUs (AMD EPYC).", "a film's HSE06 single point in VASP, after one in r²SCAN+rVV10 (48 atoms): 6,086 s on 32 vCPUs (AMD EPYC).", "a crystal's single points in VASP, in r²SCAN+rVV10, r²SCAN, PBEsol and the LDA, with Bader's charges by critic2 (12 atoms): 174 s on 8 vCPUs (AMD EPYC).", "a crystal's HSE06 single point in VASP, after one in r²SCAN+rVV10 (12 atoms): 850 s on 32 vCPUs (AMD EPYC).", "a crystal's r²SCAN+rVV10 relaxation in VASP, with steps from PET-MAD, 2 runs (12 atoms): 330 to 446 s each on 8 vCPUs (Intel Xeon)."]}